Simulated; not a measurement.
{"formula": "Tl2CeP2S7", "space_group": "P2_1/c", "property": "a calculation that gave no result", "of": {"calculation": "small strains"}, "method": {"name": "small strains, for the crystal as relaxed in r²SCAN+rVV10", "program": "The DFT code for the ground state"}, "notes": ["The remaining notes are on the crystal's structure and ground state.", "r²SCAN leaves the 4f electron of trivalent Ce at the Fermi level, which can make an insulator a metal. A partly filled 4f shell has several states in r²SCAN, and a calculation can end in one that is up to 0.1 eV per atom above the lowest.", "r²SCAN+rVV10 can choose the wrong magnetic order, or give one to a crystal that really has none."], "caution": "The crystal's structure or ground state is in some doubt; see the notes after the results.", "structure": {"cell": {"a": 9.219, "b": 6.714, "c": 20.46, "beta": 107.95}, "sites": [["Tl", "4e", 0.1782, 0.0152, 0.3145], ["Tl", "4e", 0.2465, 0.5153, 0.4907], ["Ce", "4e", 0.3373, 0.0277, 0.6514], ["P", "4e", 0.034, 0.0074, 0.453], ["P", "4e", 0.4312, 0.5121, 0.334], ["S", "4e", 0.0494, 0.2445, 0.6005], ["S", "4e", 0.0734, 0.7484, 0.0997], ["S", "4e", 0.2178, 0.0003, 0.7661], ["S", "4e", 0.2622, 0.0229, 0.4885], ["S", "4e", 0.4111, 0.0577, 0.2175], ["S", "4e", 0.4486, 0.7458, 0.3994], ["S", "4e", 0.4758, 0.2376, 0.8935]], "relaxed_in": "r²SCAN+rVV10", "starting_structure": "a measured one from the Crystallography Open Database"}, "ground_state": {"method": "r²SCAN+rVV10", "program": "dft", "energy_above_hull_meV_per_atom": 0, "magnetic_order": "ferromagnetic", "kind_of_order_is_decided_in_this_method": false}, "notes_on_the_results": {"notes": ["A strained cell's calculation didn't finish.", "The remaining notes are on the crystal's structure and ground state.", "Learned potentials relaxed some other structures of this formula and put them higher, and DFT didn't calculate them, so one may still be lower.", "The magnetic order is undecided, since the runs disagree on how the lowest states rank.", "Beside the open 4f shell of trivalent Ce, the gap in r²SCAN+rVV10 usually opens at the 4f levels, and one of this size was typically a third of HSE06's in our tests."]}, "run_times": {"this_calculation": ["r²SCAN+rVV10 relaxation in a fixed cell for the elastic constants, with its SCF unconverged, 7 runs (48 atoms, 50 k-points, spin-polarised): 9.3 to 35 min each on 16 vCPUs, summing to 2.8 h.", "r²SCAN+rVV10 relaxation in a fixed cell for the elastic constants, 6 runs (48 atoms, 50 k-points, spin-polarised): from 1.8 h (8 steps) to 4.3 h (10 steps) on 32 vCPUs (Intel Xeon), summing to 20 h.", "r²SCAN+rVV10 relaxation in a fixed cell for the elastic constants, unfinished (48 atoms, 50 k-points, spin-polarised): 5.0 h on 32 vCPUs (Intel Xeon).", "Together these used 850 vCPU-hours."]}}